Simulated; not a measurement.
{"formula": "YCo4Sn2Ge4", "space_group": "I-42m", "property": "plasma frequency and Fermi velocity", "method": {"name": "r²SCAN", "program": "The DFT code and BoltzTraP2 26.3.1", "known_error": "In our tests on 28 metals, its plasma frequencies missed the measured ones by 13% in the median and were mostly too high, most of all in the magnets Fe and FeSn, at 1.7 and 2.6 times the measured."}, "notes": ["BoltzTraP2 interpolated the bands from 114 irreducible k-points. The sums over the Fermi surface are at 300 K, without spin–orbit coupling. The plasma frequency is Drude's, unscreened. All electrons are taken to have one mean free path λ, which isn't calculated. Correlations that make electrons heavier are left out.", "The remaining notes are on the crystal's structure and ground state.", "r²SCAN puts the magnetic metals Cr, Fe and Co too low in energy beside many of their compounds, so one that has been made can seem unstable, most of all where that element is among its competing phases. r²SCAN puts grey tin, the reference for Sn, about 0.1 eV per atom too far below white tin, the metal (against the real difference in Mehl et al., arXiv:2010.07168). So a metal's formation energy can be about 0.1 eV too high for each Sn atom, as our fit to measured intermetallics also finds, with a wide scatter. That changes its energy above the hull only where elemental Sn is a competing phase."], "structure": {"cell": {"a": 6.539, "c": 8.357}, "sites": [["Y", "2a", 0, 0, 0], ["Co", "8i", 0.1654, 0.1654, 0.4059], ["Sn", "4c", 0, 0.5, 0], ["Ge", "8i", 0.1771, 0.1771, 0.6962]], "relaxed_in": "r²SCAN", "starting_structure": "a calculated one from the Open Quantum Materials Database"}, "values": {"plasma_frequency_eV": 2.52, "rms_fermi_velocity_1e5_m_per_s": 3.39, "resistivity_times_mean_free_path_1e-16_ohm_m2": 27.1, "lowest_plasma_frequency_eV": 1.97, "highest_plasma_frequency_eV": 2.76, "resistivity_times_mean_free_path_along_best_axis_1e-16_ohm_m2": 23.2, "resistivity_times_mean_free_path_along_worst_axis_1e-16_ohm_m2": 41.2}, "ground_state": {"method": "r²SCAN", "program": "dft", "energy_above_hull_meV_per_atom": 65, "magnetic_order": "none"}, "notes_on_the_results": {"notes": ["The plasma frequency is 2.76 eV in the ab plane and 1.97 along c, with a root mean square of 2.52. On their own k-mesh, these sums have 0.35 states per eV and atom at the Fermi level.", "The resistivity times λ is 23.2 × 10⁻¹⁶ Ω m² in the ab plane and 41.2 along c, with a harmonic mean of 27.1."]}, "run_times": {"this_property": ["r²SCAN single point with band energies (11 atoms, 7×7×7 k-mesh, bands at 50 k-points): 31 s on 4 vCPUs (AMD EPYC).", "r²SCAN single point with band energies, 2 runs (11 atoms, 7×7×7 k-mesh): 14 s (bands at 114 k-points) and 28 s (bands at 320 k-points) on 16 vCPUs (AMD EPYC).", "BoltzTraP2, band interpolation and Boltzmann transport, 2 runs (11 atoms, 4 bands): 6 s (114 irreducible k-points) and 7 s (50 irreducible k-points) on 4 vCPUs (Intel Xeon).", "Together these used 14 vCPU-minutes."]}}